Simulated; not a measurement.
{"formula": "RbTl2HoBr6", "space_group": "R3", "property": "refractive index and optical absorption", "method": {"name": "r²SCAN+rVV10 by independent particles, moved to HSE06's gap, without excitons, local fields, phonons or spin–orbit coupling", "program": "our DFT code", "known_error": "We have no test with 4f electrons held in the core, and in our tests on 54 other crystals with direct gaps over 1.2 eV, it missed the refractive index measured below the gap by 3% on average."}, "notes": ["The 4f electrons of Ho are held in the core, so every transition from or to them is missing, and the real crystal can absorb light below these onsets.", "The onsets share the error of HSE06's gap. In our tests on ten halides of Tl or Pb, HSE06 without spin–orbit coupling missed the measured gap by 0.3 eV on average, either way.", "In our tests on five halides of Tl or Pb, HSE06's gap with the coupling was 0.4 to 1.0 eV narrower than the measured one.", "Coordinates of k are in the reciprocal axes of the conventional cell.", "The remaining notes are on the crystal's structure and ground state.", "Ho is calculated as trivalent, with its 4f electrons held in the core, so their moment and levels are left out. Its PAW file is pslibrary's, regenerated with an added f projector that was set by agreement with VASP.", "The gap in r²SCAN+rVV10 is usually too narrow, but the 4f levels that are left out, above all Pr's and Tb's, can really lie inside a wide gap, and make the real one narrower still.", "With spin–orbit coupling a gap in r²SCAN+rVV10 is usually too narrow, so it needn't be nearer the real one than the gap without.", "The ground state's values with spin–orbit coupling are our DFT code's without it, plus the changes that VASP finds in r²SCAN, since our DFT code can't add it with our PAW files that hold 4f electrons in the core."], "caution": "Some of these results are doubtful; see the notes after them.", "values": {"refractive_index_at_long_wavelengths": 1.88, "electronic_permittivity": 3.54, "refractive_index_at_589_nm": 1.94, "refractive_index_at_589_nm_by_polarisation": {"across c": 1.95, "along c": 1.91}, "birefringence_at_long_wavelengths": 0.039, "birefringence_at_589_nm": 0.045, "abbe_number": 22, "onset_of_direct_absorption_at_1_per_μm_eV": 4.98, "onset_above_band_gap_eV": 0.17, "onset_of_direct_absorption_at_10_per_μm_eV": 4.98, "direct_absorption_at_589_nm_per_μm": 0, "efficiency_of_an_ideal_solar_cell_0.5_μm_thick_by_direct_absorption_percent": 0.0}, "structure": {"cell": {"a": 8.217, "c": 19.246}, "sites": [["Rb", "3a", 0, 0, 0], ["Tl", "3a", 0, 0, 0.2154], ["Tl", "3a", 0, 0, 0.7353], ["Ho", "3a", 0, 0, 0.5155], ["Br", "9b", 0.0002, 0.7344, 0.606], ["Br", "9b", 0.0754, 0.3614, 0.1055]], "relaxed_in": "r²SCAN+rVV10", "starting_structure": "a calculated one from the Alexandria database"}, "ground_state": {"method": "r²SCAN+rVV10", "program": "our DFT code", "energy_above_hull_meV_per_atom": 40, "magnetic_order_without_4f_moments": "none"}, "notes_on_the_results": {"notes": ["Every transition is moved up by 0.57 eV, which makes the least direct gap 4.98 eV, as in HSE06. The band gap in HSE06 is 4.81 eV, and without phonons nothing is absorbed between the two.", "The transition across r²SCAN+rVV10's least direct gap, at a point near k = (0.15, 0.2, 1.25), is allowed: its Kane energy 2|p|²/m is 1.04 eV, as a mean over polarisations (1.1 across c and 0.87 along c).", "Up to 12 eV, the mean ε₂, smoothed by 0.1 eV, has peaks of 6.5 at 6.1 eV, 3.4 at 8.4 eV and 4.1 at 9.2 eV.", "Spin–orbit coupling, which is left out, narrows the least direct gap by an estimated 0.47 eV, and may move the onsets by as much.", "The remaining notes are on the crystal's structure and ground state.", "The crystal's relaxation moved far from the starting structure.", "The ground state's band edges weren't searched for again with spin–orbit coupling, so its gap with that may be too wide."]}, "run_times": {"this_property": ["Our DFT code, HSE06 single point with band energies (10 atoms, 16 k-points, bands at 4 k-points): 64 s on 16 vCPUs (Intel Xeon).", "Our DFT code, r²SCAN+rVV10 single point with independent-particle optics (10 atoms, 4×4×4 k-mesh, 113 bands, k·p interpolation between the k-points): 1.7 min on 4 vCPUs (Intel Xeon).", "Our DFT code, r²SCAN+rVV10 single point with independent-particle optics (10 atoms, 4×4×4 k-mesh, 1 k-point for the optics, 35 empty bands): 96 s on 4 vCPUs (Intel Xeon).", "Together these used 30 vCPU-minutes."]}}